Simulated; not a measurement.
{"formula": "NaPuAs2O7", "space_group": "P1", "property": "magnetic ground state among collinear orders", "method": {"name": "r²SCAN", "program": "dft", "known_error": "On compounds of Ce, Yb and the actinides in our tests, it told rightly whether a magnet has a net moment or is an antiferromagnet in 29 of 41, and gave moments to 30 of 43 that have no magnetic order."}, "notes": ["The moments are spins alone, and a site's is that within a sphere whose radius is about 0.4 of its atom's shortest bond.", "A label such as O1 counts that element's sites, in the structure's order.", "The values with spin–orbit coupling rest on a further run, with no atom moved and the spins started along c. All the others leave it out. A small change in an actinide's spin doesn't show that the coupling matters little.", "A partly filled 5f shell has several states in r²SCAN, and a calculation can end in one that is up to 0.1 eV per atom above the lowest, with another gap and another ranking of the magnetic orders.", "The moments on plutonium are the spins alone, without the orbital moment, which opposes the spin and is usually as large or larger. The real moments on plutonium, and their order, may be quite different, or they may vanish.", "r²SCAN puts the filled 5f levels of plutonium too high and the empty ones too low, so the real gap may be much wider than r²SCAN's, as it was by 1.5 to 2 eV in our tests of three dioxides.", "With spin–orbit coupling a gap in r²SCAN is usually too narrow, so it needn't be nearer the real one than the gap without."], "caution": "Some of these results are doubtful; see the notes after them.", "structure": {"cell": {"a": 5.26, "b": 5.627, "c": 5.832, "alpha": 82.99, "beta": 83.17, "gamma": 89.13}, "sites": [["Na", "1a", 0, 0, 0], ["Pu", "1a", 0.0279, 0.5889, 0.5883], ["As", "1a", 0.4623, 0.4812, 0.0201], ["As", "1a", 0.6113, 0.1012, 0.4353], ["O", "1a", 0.1821, 0.8417, 0.6772], ["O", "1a", 0.2565, 0.3634, 0.8623], ["O", "1a", 0.3078, 0.607, 0.242], ["O", "1a", 0.6353, 0.232, 0.1266], ["O", "1a", 0.6873, 0.6616, 0.8653], ["O", "1a", 0.8049, 0.8693, 0.3699], ["O", "1a", 0.8626, 0.3029, 0.5167]], "relaxed_in": "r²SCAN", "starting_structure": "a calculated one from the Alexandria database"}, "values": {"magnetic_order": "antiferromagnetic", "kind_of_order_is_decided_in_this_method": true, "net_moment_μB_per_formula_unit": 0.0, "site_moments_μB": {"Pu": [2.51, -2.51], "O1": [0.19, -0.19], "O7": [0.1, -0.1]}, "with_spin_orbit": {"sizes_of_spin_moments_μB": {"Pu": 2.36, "O": {"from": 0.0, "to": 0.17}}}, "without_it_on_the_same_k_points": {"sizes_of_spin_moments_μB": {"Pu": 2.51, "O": {"from": 0.0, "to": 0.19}}}, "list_of_orders": [{"order": "the ground state's order (spins opposed in all of the Pu–Pu pairs at 5.26 Å, none at 5.63 Å and all at 5.83 Å)", "energy_meV_per_magnetic_atom": -1.0}, {"order": "spins opposed in all of the Pu–Pu pairs at 5.26 Å, none at 5.63 Å and none at 5.83 Å", "energy_meV_per_magnetic_atom": -0.7}, {"order": "parallel spins", "energy_meV_per_magnetic_atom": 0}, {"order": "spins opposed in none of the Pu–Pu pairs at 5.26 Å, all at 5.63 Å and none at 5.83 Å", "energy_meV_per_magnetic_atom": 0.3}]}, "ground_state": {"method": "r²SCAN", "program": "dft", "energy_above_hull_meV_per_atom": 99}, "notes_on_the_results": {"notes": ["By their coarse meshes of k-points, the list's energies can be several meV off.", "Spins are opposed in all of the Pu–Pu pairs at 5.26 Å and in none at 5.63 Å. The spins form alternating (101) layers, 4.1 Å apart.", "This is the lowest state found from nine collinear starts. The list's distances and energies, per Pu, are from rougher runs with fewer k-points, on the structure relaxed from parallel spins. With the full k-points, and relaxed only where that promised a gain, this state lies 1.0 meV per Pu below parallel spins. Relaxing this order promised next to no gain, so its structure is the one to which the parallel start relaxed. The list leaves out further states, from +0.6 up."]}}